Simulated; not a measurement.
{"formula": "C3H7CdCl2NO2", "space_group": "Pna2_1", "property": "effective masses", "method": {"name": "r²SCAN+rVV10 without spin–orbit coupling or phonons, as the bare bands' conductivity masses, averaged over each edge's carriers at 300 K", "program": "The DFT code and BoltzTraP2 26.3.1", "known_error": "In our tests against HSE06 with spin–orbit coupling, r²SCAN's mean masses were 8% off for the electrons of 12 semiconductors and 13% off for the holes of nine, which were mostly too light."}, "notes": ["A carrier's mass is the harmonic mean over directions.", "The distance to the next band is the least at one k-point, among the states within 0.1 eV of the edge.", "Values are capped at 50 mₑ. A heavier mass is only rough, and the interpolation's noise can make it far too light.", "The remaining notes are on the crystal's structure and ground state.", "The gap in r²SCAN+rVV10 is typically 20 to 30% too narrow, by our tests."], "values": {"electron_mass_mₑ": 0.87, "electron_masses_by_direction_mₑ": {"along c": 0.72, "along a": 0.96, "along b": 0.99}, "electron_density_of_states_mass_mₑ": 0.86, "effective_density_of_conduction_states_at_300_K_per_cm3": 2e+19, "conduction_bottom_at": "Γ", "distance_to_the_next_conduction_band_eV": 0.18, "hole_mass_mₑ": 1.9, "hole_masses_by_direction_mₑ": {"along c": 0.84, "along a": 2.9, "along b": "over 50"}, "hole_density_of_states_mass_mₑ": 4.6, "effective_density_of_valence_states_at_300_K_per_cm3": 2.5e+20, "valence_top_at": "Γ", "distance_to_the_next_valence_band_eV": 0.0}, "structure": {"cell": {"a": 6.87, "b": 13.218, "c": 7.456}, "sites": [["N", "4a", 0.163, 0.0266, 0], ["H", "4a", 0.0398, 0.4025, 0.0733], ["H", "4a", 0.021, 0.0322, 0.9581], ["H", "4a", 0.0998, 0.3791, 0.8512], ["H", "4a", 0.1681, 0.0474, 0.1328], ["H", "4a", 0.2056, 0.9519, 0.9934], ["H", "4a", 0.231, 0.5667, 0.2488], ["H", "4a", 0.2415, 0.6674, 0.4042], ["Cd", "4a", 0.1759, 0.2257, 0.4244], ["C", "4a", 0.0103, 0.428, 0.9359], ["C", "4a", 0.0794, 0.5365, 0.9207], ["C", "4a", 0.2022, 0.5883, 0.3874], ["O", "4a", 0.0437, 0.3944, 0.4379], ["O", "4a", 0.2394, 0.0533, 0.3958], ["Cl", "4a", 0.0994, 0.8037, 0.6841], ["Cl", "4a", 0.0877, 0.8056, 0.166]], "relaxed_in": "r²SCAN+rVV10", "starting_structure": "a measured one from the Crystallography Open Database"}, "ground_state": {"method": "r²SCAN+rVV10", "program": "dft", "energy_above_hull_meV_per_atom": 87, "magnetic_order": "none"}, "notes_on_the_results": {"notes": ["Holes, whose edge lies at Γ: 0.84 mₑ along c, 2.85 along a and over 450 along b, with a harmonic mean of 1.95. Their density-of-states mass, with all bands and valleys, is 4.65 mₑ. Two bands meet at the edge, to within 5 meV.", "The remaining notes are on the crystal's structure and ground state.", "Its volume ends 5% smaller and its cell's c ends 6% shorter than in the measured structure from which it began. The calculation leaves out thermal and zero-point expansion."]}, "run_times": {"this_property": ["r²SCAN+rVV10 single point with band energies, 7 runs (64 atoms, 18 k-points): from 13 s (bands at 1 k-point) to 2.7 min (bands at 320 k-points) on 16 vCPUs (AMD EPYC), summing to 9.5 min.", "BoltzTraP2, band interpolation and Boltzmann transport (64 atoms, 14 bands, 293 irreducible k-points): 8 s on 4 vCPUs (Intel Xeon).", "Together these used 2.6 vCPU-hours."]}}